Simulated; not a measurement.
{"material": "amorphous Be₂Nb₂O₇ on Si", "family": "amorphous insulators on silicon, germanium and other cubic channels", "design": {"channel": "Si", "host": "Nb", "guest": "Be", "share": 0.5, "nitrogen": 0}, "what": "one periodic stack of amorphous Be₂Nb₂O₇ and Si(001), with two interfaces", "formula": "Be22Nb22O93Si88", "method": "A stack is periodic, with two abrupt interfaces on Si(001), and has no native oxide, interlayer, hydrogen or fixed charge. The insulator has just enough extra anions to take the electrons of the faces' cut bonds. The insulator was melted and quenched between the faces by the learned potential PET-MAD, with every mass set to 25 u, under restraints that keep the channel whole, its back bonds free of anions, the anions apart and the film unpolarised. Then r²SCAN relaxed it for up to about eight steps at one k-point, with the channel's inner planes held, and lined up the two sides by the potentials at their atoms. The insulator's edges are medians over 6 cells of the glass alone, which PET-MAD quenched and r²SCAN relaxed. They are from PBE0 with 1/ε∞ of exact exchange, in one snapshot of PET-MAD's zero-point and 300 K vibrations. The channel's edges are HSE06's at r²SCAN's lattice, with the valence edge raised as spin–orbit coupling raises r²SCAN's. The code is our DFT code, but for the channel's lattice and spin–orbit shift and the glass's ε∞, which are VASP's.", "check_against_measurements": {"summary": "This method failed its check, against internal photoemission from one group on 12 channels and photoemission from seven groups on silicon. Between channels, a change in the insulator's conduction edge over the channel's valence edge was 0.68 eV off (root mean square), where 0.5 was allowed and predicting no change gives 0.70. A change of insulator was 0.69 eV off for electrons, against 0.64, and 0.87 for holes, against 0.92. Without silica, both were about twice as far off as predicting no change. Against internal photoemission, the conduction edges of insulators other than silica lay 0.5 eV too low on silicon, on average, and 0.5 eV too high on germanium. Barriers for holes were 0.7 eV too high on average, and Al₂O₃'s and HfO₂'s on silicon 0.9 to 2.3 eV too high. Nine of the alloy channels weren't compared, SiGe among them. The channel's gap, which the barrier for electrons subtracts, is unchecked, as are the density, the permittivity and the bonds.", "properties": {}}, "caveats": ["The potential feels no long-range field, and it sets where the ions near the interface end up, and so the interface's dipole. Melting eight pairs again in r²SCAN moved their mean barriers by up to 0.7 eV, and the standard errors leave that out.", "A stack has a gap if r²SCAN gives it over 0.3 eV at its one k-point. The others are averaged in, and the mean is unsound if they are the majority.", "By our own rule, a cell is partly crystallised if its cations' strongest Bragg peak is over half a perfect crystal's. Glassy ones have 0.15 to 0.4 of it, and some lie between.", "The hybrid's gaps of these glasses can miss those of real films by about 2 eV either way. Silica's is 9.9 eV against a measured 8.9 (Afanas'ev and Stesmans, 2000)."], "this_stack": {"electron_barrier_ev": null, "hole_barrier_ev": null, "r2scan_gap_at_one_k_point_ev": 0.077}, "mean_of_all_stacks": {"electron_barrier_ev": null, "hole_barrier_ev": null, "percent_with_a_gap": 30.0}, "partly_crystallised": false, "strongest_bragg_peak_of_the_cations": 0.192, "mean_atom_of_the_channel_faces": {"bonds_to_insulator_anions": 2.062, "bonds_to_insulator_cations": 0.0, "bonds_along_the_face": 0.0, "share_with_under_four_bonds": 0.0}, "largest_force_left_ev_angstrom": 0.125, "quench_ps": 13.8, "structure_from_learned_potential": {"lattice_angstrom": [[10.88, 0.0, 0.0], [0.0, 10.88, 0.0], [0.0, 0.0, 32.629]], "sites_fractional": [["Si", 0.0152, 0.0214, 0.4177], ["Si", 0.2103, 0.2377, 0.422], ["Si", 0.9718, 0.4798, 0.4209], ["Si", 0.2722, 0.768, 0.4129], ["Si", 0.4767, 0.967, 0.4096], ["Si", 0.767, 0.2702, 0.4208], ["Si", 0.5067, 0.5231, 0.417], ["Si", 0.7196, 0.7231, 0.4206], ["Si", 0.1149, 0.3769, 0.3765], ["Si", 0.3678, 0.1322, 0.3798], ["Si", 0.1225, 0.8785, 0.3758], ["Si", 0.3766, 0.6272, 0.3714], ["Si", 0.6223, 0.3769, 0.3786], ["Si", 0.8724, 0.1284, 0.3768], ["Si", 0.6257, 0.8633, 0.3727], ["Si", 0.8674, 0.6218, 0.3781], ["Si", 0.9973, 0.2496, 0.3335], ["Si", 0.2497, 0.0033, 0.3345], ["Si", 0.9964, 0.7482, 0.3357], ["Si", 0.2466, 0.4973, 0.3342], ["Si", 0.4981, 0.2507, 0.3362], ["Si", 0.7502, 0.9998, 0.3346], ["Si", 0.5001, 0.748, 0.3303], ["Si", 0.7479, 0.4977, 0.3345], ["Si", 0.125, 0.125, 0.2917], ["Si", 0.375, 0.375, 0.2917], ["Si", 0.125, 0.625, 0.2917], ["Si", 0.375, 0.875, 0.2917], ["Si", 0.625, 0.125, 0.2917], ["Si", 0.875, 0.375, 0.2917], ["Si", 0.625, 0.625, 0.2917], ["Si", 0.875, 0.875, 0.2917], ["Si", 0.0, 0.0, 0.2501], ["Si", 0.25, 0.25, 0.2501], ["Si", 0.0, 0.5, 0.2501], ["Si", 0.25, 0.75, 0.2501], ["Si", 0.5, 0.0, 0.2501], ["Si", 0.75, 0.25, 0.2501], ["Si", 0.5, 0.5, 0.2501], ["Si", 0.75, 0.75, 0.2501], ["Si", 0.125, 0.375, 0.2084], ["Si", 0.375, 0.125, 0.2084], ["Si", 0.125, 0.875, 0.2084], ["Si", 0.375, 0.625, 0.2084], ["Si", 0.625, 0.375, 0.2084], ["Si", 0.875, 0.125, 0.2084], ["Si", 0.625, 0.875, 0.2084], ["Si", 0.875, 0.625, 0.2084], ["Si", 0.0, 0.25, 0.1667], ["Si", 0.25, 0.0, 0.1667], ["Si", 0.0, 0.75, 0.1667], ["Si", 0.25, 0.5, 0.1667], ["Si", 0.5, 0.25, 0.1667], ["Si", 0.75, 0.0, 0.1667], ["Si", 0.5, 0.75, 0.1667], ["Si", 0.75, 0.5, 0.1667], ["Si", 0.125, 0.125, 0.125], ["Si", 0.375, 0.375, 0.125], ["Si", 0.125, 0.625, 0.125], ["Si", 0.375, 0.875, 0.125], ["Si", 0.625, 0.125, 0.125], ["Si", 0.875, 0.375, 0.125], ["Si", 0.625, 0.625, 0.125], ["Si", 0.875, 0.875, 0.125], ["Si", 0.9962, 0.0004, 0.0861], ["Si", 0.2521, 0.2535, 0.0827], ["Si", 0.9943, 0.5026, 0.0824], ["Si", 0.2548, 0.7501, 0.0838], ["Si", 0.496, 0.0024, 0.0825], ["Si", 0.7499, 0.2554, 0.0828], ["Si", 0.4983, 0.5032, 0.0818], ["Si", 0.7488, 0.7526, 0.0824], ["Si", 0.1248, 0.3796, 0.0421], ["Si", 0.38, 0.1352, 0.0391], ["Si", 0.1224, 0.8781, 0.0469], ["Si", 0.3855, 0.6391, 0.0394], ["Si", 0.6312, 0.3861, 0.0395], ["Si", 0.8768, 0.124, 0.0442], ["Si", 0.6177, 0.8737, 0.0416], ["Si", 0.8769, 0.6336, 0.0387], ["Si", 0.0175, 0.2299, 0.0033], ["Si", 0.2208, 0.0242, 0.0069], ["Si", 0.0308, 0.7405, 0.0001], ["Si", 0.2337, 0.5294, 0.0039], ["Si", 0.5394, 0.2357, 0.9984], ["Si", 0.7367, 0.0147, 0.0036], ["Si", 0.5209, 0.7493, 0.9837], ["Si", 0.7285, 0.5373, 0.9959], ["O", 0.6612, 0.0266, 0.902], ["O", 0.2724, 0.9275, 0.9725], ["O", 0.4216, 0.373, 0.5412], ["Be", 0.4868, 0.2591, 0.8239], ["Nb", 0.2436, 0.086, 0.5957], ["O", 0.5596, 0.8724, 0.9539], ["O", 0.0135, 0.664, 0.7349], ["O", 0.7364, 0.7738, 0.9077], ["O", 0.2399, 0.5502, 0.7789], ["O", 0.3865, 0.3221, 0.7976], ["O", 0.0319, 0.5332, 0.4615], ["Be", 0.076, 0.5091, 0.5049], ["O", 0.5587, 0.8011, 0.5839], ["O", 0.2249, 0.3124, 0.4676], ["Nb", 0.4844, 0.6683, 0.6067], ["Nb", 0.7201, 0.6117, 0.8992], ["Nb", 0.9724, 0.4021, 0.6656], ["O", 0.2408, 0.4586, 0.5885], ["Nb", 0.5772, 0.7791, 0.6912], ["O", 0.886, 0.7447, 0.6602], ["O", 0.6561, 0.8473, 0.8124], ["O", 0.7575, 0.6713, 0.759], ["O", 0.7159, 0.5965, 0.8376], ["O", 0.074, 0.3658, 0.8028], ["Nb", 0.5754, 0.4185, 0.5661], ["Nb", 0.2218, 0.4333, 0.9097], ["Be", 0.952, 0.6671, 0.5783], ["O", 0.777, 0.4975, 0.9493], ["O", 0.4069, 0.7216, 0.9491], ["O", 0.1851, 0.2246, 0.6229], ["Nb", 0.383, 0.4888, 0.8057], ["Nb", 0.7737, 0.2023, 0.72], ["O", 0.3714, 0.8744, 0.4271], ["O", 0.211, 0.2593, 0.9028], ["Nb", 0.0879, 0.8481, 0.5495], ["Nb", 0.6217, 0.6822, 0.7909], ["O", 0.6996, 0.3392, 0.7392], ["Nb", 0.958, 0.2251, 0.8138], ["O", 0.0025, 0.5839, 0.5422], ["O", 0.8392, 0.0874, 0.8295], ["O", 0.3522, 0.4598, 0.8634], ["Be", 0.8876, 0.8541, 0.4769], ["O", 0.5542, 0.5717, 0.9024], ["O", 0.4452, 0.075, 0.9352], ["Nb", 0.8935, 0.3631, 0.9141], ["O", 0.4116, 0.8266, 0.8786], ["O", 0.4463, 0.5868, 0.5573], ["Nb", 0.7847, 0.9567, 0.7967], ["O", 0.8459, 0.5917, 0.5961], ["O", 0.9705, 0.2513, 0.8814], ["O", 0.0916, 0.1168, 0.8319], ["O", 0.4346, 0.7915, 0.6613], ["O", 0.839, 0.3634, 0.8232], ["O", 0.7231, 0.2941, 0.8922], ["O", 0.7129, 0.2109, 0.4644], ["Be", 0.7986, 0.6334, 0.6429], ["O", 0.7966, 0.9528, 0.962], ["O", 0.1152, 0.1264, 0.4345], ["O", 0.1694, 0.7977, 0.6752], ["Be", 0.3752, 0.2336, 0.5386], ["Be", 0.3044, 0.4372, 0.4736], ["O", 0.7335, 0.0524, 0.7524], ["Nb", 0.0736, 0.502, 0.7691], ["O", 0.9025, 0.2545, 0.6819], ["Be", 0.6433, 0.0353, 0.6574], ["O", 0.9481, 0.8291, 0.5202], ["O", 0.5247, 0.7455, 0.7454], ["O", 0.9551, 0.3647, 0.6058], ["Be", 0.204, 0.3234, 0.5876], ["O", 0.6289, 0.6435, 0.9804], ["Be", 0.3274, 0.4911, 0.5496], ["O", 0.1311, 0.6315, 0.99], ["O", 0.6357, 0.0049, 0.537], ["O", 0.6144, 0.3078, 0.814], ["O", 0.2255, 0.2453, 0.5459], ["O", 0.3049, 0.6776, 0.6178], ["O", 0.9025, 0.8449, 0.7837], ["O", 0.9493, 0.9616, 0.4562], ["Be", 0.2856, 0.8107, 0.6457], ["O", 0.0991, 0.5518, 0.648], ["O", 0.5963, 0.0275, 0.6138], ["O", 0.99, 0.8106, 0.9597], ["Be", 0.2133, 0.5649, 0.6175], ["Nb", 0.1209, 0.106, 0.8888], ["Be", 0.8508, 0.5141, 0.8318], ["Nb", 0.6, 0.1019, 0.4922], ["O", 0.0005, 0.0223, 0.9166], ["O", 0.9248, 0.1961, 0.7603], ["O", 0.8539, 0.5119, 0.6714], ["O", 0.0265, 0.3683, 0.5221], ["O", 0.6116, 0.6222, 0.4337], ["O", 0.2395, 0.521, 0.5085], ["Nb", 0.401, 0.6569, 0.8882], ["Nb", 0.5805, 0.1723, 0.9088], ["O", 0.0587, 0.4479, 0.919], ["O", 0.2186, 0.7651, 0.5286], ["O", 0.8701, 0.5166, 0.8816], ["O", 0.7374, 0.4328, 0.5404], ["O", 0.6442, 0.1274, 0.988], ["Nb", 0.9034, 0.446, 0.559], ["Be", 0.903, 0.6996, 0.7694], ["O", 0.6034, 0.2628, 0.5836], ["O", 0.2385, 0.6189, 0.8986], ["O", 0.5609, 0.997, 0.4506], ["O", 0.7796, 0.782, 0.4605], ["Be", 0.1471, 0.2945, 0.5101], ["Be", 0.2417, 0.6653, 0.4961], ["Nb", 0.3832, 0.9229, 0.9276], ["O", 0.6536, 0.9234, 0.6862], ["O", 0.934, 0.2874, 0.9654], ["Be", 0.9329, 0.9281, 0.9447], ["O", 0.523, 0.2896, 0.9523], ["O", 0.1227, 0.1281, 0.9876], ["O", 0.4846, 0.1896, 0.8639], ["Be", 0.5395, 0.141, 0.5943], ["O", 0.5642, 0.5003, 0.6153], ["O", 0.2761, 0.9475, 0.6246], ["Be", 0.6026, 0.936, 0.5778], ["Nb", 0.0373, 0.6968, 0.6778], ["O", 0.2485, 0.9969, 0.8939], ["O", 0.4555, 0.6466, 0.8291], ["O", 0.8708, 0.372, 0.4341], ["Be", 0.7206, 0.3132, 0.8438], ["O", 0.4558, 0.176, 0.5022], ["O", 0.4228, 0.4645, 0.4526], ["O", 0.4038, 0.1383, 0.5784], ["O", 0.2858, 0.4555, 0.9624], ["O", 0.6516, 0.6713, 0.6537], ["Be", 0.6223, 0.3864, 0.7748], ["O", 0.5428, 0.5072, 0.7758], ["O", 0.1245, 0.0169, 0.5597], ["O", 0.0412, 0.763, 0.5964], ["Be", 0.688, 0.9065, 0.929], ["O", 0.9439, 0.5811, 0.8003], ["O", 0.2323, 0.6938, 0.4523], ["O", 0.0594, 0.4222, 0.7184], ["O", 0.6727, 0.1567, 0.6781]]}, "structure_after_r2scan": {"lattice_angstrom": [[10.88, 0.0, 0.0], [0.0, 10.88, 0.0], [0.0, 0.0, 32.629]], "sites_fractional": [["Si", 0.0133, 0.0201, 0.4153], ["Si", 0.2082, 0.2335, 0.42], ["Si", 0.9704, 0.4802, 0.4189], ["Si", 0.2712, 0.7635, 0.4109], ["Si", 0.4708, 0.9663, 0.41], ["Si", 0.768, 0.2716, 0.4165], ["Si", 0.5048, 0.5231, 0.4155], ["Si", 0.7162, 0.7227, 0.4195], ["Si", 0.1157, 0.3776, 0.376], ["Si", 0.3667, 0.1314, 0.3793], ["Si", 0.121, 0.8757, 0.3752], ["Si", 0.3771, 0.6267, 0.3697], ["Si", 0.6198, 0.3773, 0.3773], ["Si", 0.8722, 0.1276, 0.3748], ["Si", 0.6236, 0.8665, 0.3735], ["Si", 0.8658, 0.6237, 0.3776], ["Si", 0.9981, 0.2501, 0.3328], ["Si", 0.2485, 0.0012, 0.3343], ["Si", 0.9953, 0.7475, 0.3349], ["Si", 0.2467, 0.4967, 0.3334], ["Si", 0.4973, 0.2495, 0.3354], ["Si", 0.7488, 0.9987, 0.3339], ["Si", 0.5014, 0.7497, 0.3301], ["Si", 0.7476, 0.4981, 0.334], ["Si", 0.125, 0.125, 0.2917], ["Si", 0.375, 0.375, 0.2917], ["Si", 0.125, 0.625, 0.2917], ["Si", 0.375, 0.875, 0.2917], ["Si", 0.625, 0.125, 0.2917], ["Si", 0.875, 0.375, 0.2917], ["Si", 0.625, 0.625, 0.2917], ["Si", 0.875, 0.875, 0.2917], ["Si", 0.0, 0.0, 0.2501], ["Si", 0.25, 0.25, 0.2501], ["Si", 0.0, 0.5, 0.2501], ["Si", 0.25, 0.75, 0.2501], ["Si", 0.5, 0.0, 0.2501], ["Si", 0.75, 0.25, 0.2501], ["Si", 0.5, 0.5, 0.2501], ["Si", 0.75, 0.75, 0.2501], ["Si", 0.125, 0.375, 0.2084], ["Si", 0.375, 0.125, 0.2084], ["Si", 0.125, 0.875, 0.2084], ["Si", 0.375, 0.625, 0.2084], ["Si", 0.625, 0.375, 0.2084], ["Si", 0.875, 0.125, 0.2084], ["Si", 0.625, 0.875, 0.2084], ["Si", 0.875, 0.625, 0.2084], ["Si", 0.0, 0.25, 0.1667], ["Si", 0.25, 0.0, 0.1667], ["Si", 0.0, 0.75, 0.1667], ["Si", 0.25, 0.5, 0.1667], ["Si", 0.5, 0.25, 0.1667], ["Si", 0.75, 0.0, 0.1667], ["Si", 0.5, 0.75, 0.1667], ["Si", 0.75, 0.5, 0.1667], ["Si", 0.125, 0.125, 0.125], ["Si", 0.375, 0.375, 0.125], ["Si", 0.125, 0.625, 0.125], ["Si", 0.375, 0.875, 0.125], ["Si", 0.625, 0.125, 0.125], ["Si", 0.875, 0.375, 0.125], ["Si", 0.625, 0.625, 0.125], ["Si", 0.875, 0.875, 0.125], ["Si", 0.0005, 0.9955, 0.0863], ["Si", 0.2558, 0.2491, 0.0828], ["Si", 0.9976, 0.4985, 0.0828], ["Si", 0.2585, 0.7465, 0.0836], ["Si", 0.5006, 0.9978, 0.0825], ["Si", 0.7531, 0.2518, 0.0831], ["Si", 0.5007, 0.5004, 0.082], ["Si", 0.7516, 0.75, 0.0825], ["Si", 0.1269, 0.3733, 0.0425], ["Si", 0.3844, 0.129, 0.039], ["Si", 0.1248, 0.8717, 0.0465], ["Si", 0.3891, 0.6337, 0.0384], ["Si", 0.6325, 0.3799, 0.0398], ["Si", 0.8803, 0.1187, 0.0448], ["Si", 0.6219, 0.8694, 0.0406], ["Si", 0.8807, 0.629, 0.0394], ["Si", 0.0247, 0.2196, 0.0046], ["Si", 0.2269, 0.0162, 0.0073], ["Si", 0.0343, 0.7323, 0.0001], ["Si", 0.2354, 0.5229, 0.0055], ["Si", 0.542, 0.2295, 0.9983], ["Si", 0.741, 0.0111, 0.004], ["Si", 0.5274, 0.7389, 0.9867], ["Si", 0.7339, 0.5289, 0.9981], ["O", 0.6673, 0.013, 0.9023], ["O", 0.2804, 0.9172, 0.9732], ["O", 0.4415, 0.3878, 0.5471], ["Be", 0.5052, 0.2366, 0.8238], ["Nb", 0.2544, 0.0905, 0.5981], ["O", 0.5646, 0.8594, 0.9536], ["O", 0.0369, 0.6531, 0.7422], ["O", 0.747, 0.7639, 0.9087], ["O", 0.2614, 0.5353, 0.7834], ["O", 0.4088, 0.3057, 0.7977], ["O", 0.0247, 0.5319, 0.4608], ["Be", 0.0695, 0.5034, 0.5034], ["O", 0.5321, 0.8356, 0.5723], ["O", 0.225, 0.308, 0.4657], ["Nb", 0.4499, 0.7013, 0.5901], ["Nb", 0.7315, 0.6009, 0.9033], ["Nb", 0.0095, 0.3851, 0.6691], ["O", 0.2451, 0.4687, 0.5872], ["Nb", 0.5865, 0.7482, 0.6883], ["O", 0.917, 0.7273, 0.6648], ["O", 0.6688, 0.8324, 0.8115], ["O", 0.7833, 0.6529, 0.7641], ["O", 0.7323, 0.5851, 0.8408], ["O", 0.0919, 0.3496, 0.806], ["Nb", 0.5868, 0.4148, 0.5759], ["Nb", 0.2313, 0.4193, 0.9126], ["Be", 0.9525, 0.6577, 0.5789], ["O", 0.7866, 0.4848, 0.9519], ["O", 0.4148, 0.7084, 0.9485], ["O", 0.1981, 0.233, 0.6242], ["Nb", 0.4064, 0.4707, 0.8092], ["Nb", 0.8056, 0.1803, 0.721], ["O", 0.3671, 0.8711, 0.4265], ["O", 0.2227, 0.2466, 0.9039], ["Nb", 0.0752, 0.855, 0.5475], ["Nb", 0.6413, 0.6632, 0.7924], ["O", 0.7196, 0.3118, 0.7392], ["Nb", 0.9733, 0.2106, 0.8169], ["O", 0.9968, 0.5764, 0.5416], ["O", 0.8481, 0.0781, 0.8301], ["O", 0.3723, 0.4441, 0.865], ["Be", 0.8782, 0.8593, 0.4753], ["O", 0.5663, 0.5606, 0.9031], ["O", 0.452, 0.0599, 0.9358], ["Nb", 0.9001, 0.3489, 0.9161], ["O", 0.4125, 0.8123, 0.8781], ["O", 0.3993, 0.6236, 0.5441], ["Nb", 0.8018, 0.9397, 0.7989], ["O", 0.8594, 0.5744, 0.6006], ["O", 0.9816, 0.2388, 0.8828], ["O", 0.1026, 0.1013, 0.8342], ["O", 0.4446, 0.7609, 0.6544], ["O", 0.8523, 0.351, 0.8251], ["O", 0.7345, 0.2791, 0.8935], ["O", 0.7133, 0.2109, 0.46], ["Be", 0.828, 0.6125, 0.6497], ["O", 0.8013, 0.9455, 0.9629], ["O", 0.1133, 0.1234, 0.4331], ["O", 0.1864, 0.7948, 0.6794], ["Be", 0.3865, 0.2449, 0.5405], ["Be", 0.2959, 0.4383, 0.4688], ["O", 0.7681, 0.0243, 0.7507], ["Nb", 0.096, 0.4895, 0.7746], ["O", 0.9375, 0.2385, 0.6842], ["Be", 0.6595, 0.0159, 0.6569], ["O", 0.9317, 0.8483, 0.5203], ["O", 0.5466, 0.7148, 0.7436], ["O", 0.9892, 0.3601, 0.6075], ["Be", 0.2093, 0.3315, 0.588], ["O", 0.6383, 0.6347, 0.9794], ["Be", 0.3192, 0.5006, 0.5459], ["O", 0.1345, 0.6233, 0.9889], ["O", 0.648, 0.0345, 0.5367], ["O", 0.6357, 0.2751, 0.8136], ["O", 0.2382, 0.2571, 0.5464], ["O", 0.2793, 0.705, 0.6104], ["O", 0.9234, 0.8291, 0.7907], ["O", 0.945, 0.9601, 0.4533], ["Be", 0.2928, 0.8136, 0.6468], ["O", 0.1242, 0.5488, 0.6517], ["O", 0.6007, 0.0328, 0.6147], ["O", 0.9924, 0.7989, 0.959], ["Be", 0.2134, 0.5767, 0.6152], ["Nb", 0.1307, 0.0941, 0.8916], ["Be", 0.8645, 0.5, 0.8358], ["Nb", 0.5996, 0.1132, 0.4895], ["O", 0.007, 0.0111, 0.9177], ["O", 0.9482, 0.1806, 0.7624], ["O", 0.8879, 0.4909, 0.675], ["O", 0.0308, 0.3614, 0.5223], ["O", 0.6088, 0.6217, 0.4327], ["O", 0.2286, 0.5125, 0.5059], ["Nb", 0.4119, 0.6444, 0.8896], ["Nb", 0.5863, 0.1584, 0.9107], ["O", 0.0693, 0.4315, 0.9221], ["O", 0.1925, 0.765, 0.5223], ["O", 0.8816, 0.5031, 0.8851], ["O", 0.7451, 0.3977, 0.5502], ["O", 0.6496, 0.1233, 0.9861], ["Nb", 0.9161, 0.4323, 0.5626], ["Be", 0.9254, 0.6837, 0.7766], ["O", 0.5865, 0.2855, 0.6101], ["O", 0.2481, 0.5999, 0.8963], ["O", 0.5462, 0.9977, 0.4531], ["O", 0.7745, 0.7807, 0.46], ["Be", 0.1561, 0.2955, 0.5095], ["Be", 0.2337, 0.6599, 0.4935], ["Nb", 0.3911, 0.9066, 0.9289], ["O", 0.6552, 0.8973, 0.6818], ["O", 0.9386, 0.2732, 0.9665], ["Be", 0.9365, 0.9185, 0.9457], ["O", 0.5231, 0.2798, 0.9516], ["O", 0.129, 0.1193, 0.9866], ["O", 0.4941, 0.1775, 0.8651], ["Be", 0.5383, 0.1526, 0.604], ["O", 0.5574, 0.561, 0.6032], ["O", 0.2906, 0.9595, 0.63], ["Be", 0.5987, 0.961, 0.574], ["Nb", 0.0634, 0.6839, 0.6854], ["O", 0.2562, 0.9842, 0.895], ["O", 0.4763, 0.6318, 0.8301], ["O", 0.8701, 0.3718, 0.4314], ["Be", 0.7365, 0.2914, 0.8451], ["O", 0.4622, 0.1975, 0.5027], ["O", 0.4188, 0.4647, 0.451], ["O", 0.4142, 0.1457, 0.5796], ["O", 0.2933, 0.4462, 0.9648], ["O", 0.6925, 0.6404, 0.6655], ["Be", 0.6456, 0.3608, 0.776], ["O", 0.5713, 0.4844, 0.7799], ["O", 0.1395, 0.0172, 0.5622], ["O", 0.0306, 0.7651, 0.5929], ["Be", 0.6938, 0.8955, 0.9303], ["O", 0.9651, 0.5656, 0.8063], ["O", 0.2364, 0.6804, 0.4491], ["O", 0.0903, 0.4155, 0.7219], ["O", 0.7152, 0.1269, 0.6776]]}, "definitions": "The barrier for holes is the channel's valence edge less the insulator's, and that for electrons is the insulator's conduction edge less the channel's. By our own rule, the glass's valence edge passes over one filled level for every 20 anions, which in oxides usually puts it 0.2 to 0.7 eV under the highest, and with nitrogen can put it further. Its conduction edge passes over up to as many empty levels that are spread over fewer than ten atoms.", "notes_on_the_results": {"why_null": "Most of this design's stacks have no gap, so charge can cross their interfaces and pin the line-up. The mean barriers are left null, as are those of each stack with no gap."}, "run_times": ["r²SCAN and HSE06 on the channel's crystal in our DFT code (8 atoms): 26 s on 16 vCPUs (Intel Xeon).", "melt, quench and vibrations of the glass with PET-MAD, 6 runs (110 atoms): 2,568 to 3,094 s each on 4 vCPUs (AMD EPYC).", "r²SCAN relaxation of the glass in our DFT code, 6 runs (110 atoms): 156 to 408 s each on 16 vCPUs (AMD EPYC, Intel Xeon).", "levels of the glass in our DFT code, once with HSE06 and twice with dielectric-dependent PBE0, 6 runs (110 atoms): 236 to 438 s each on 16 vCPUs (AMD EPYC, Intel Xeon).", "melt and quench of the insulator on the channel with PET-MAD, 10 runs (225 atoms): 705 to 1,757 s each on 16 vCPUs (AMD EPYC, Intel Xeon).", "r²SCAN relaxation of the stack in our DFT code, 10 runs (225 atoms): 147 to 414 s each on 16 vCPUs (AMD EPYC, Intel Xeon)."]}